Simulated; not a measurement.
{"formula": "Rh4SnSb", "space_group": "Cmcm", "property": "Mössbauer parameters", "of": {"nucleus": "121Sb"}, "method": {"name": "r²SCAN", "program": "dft", "known_error": "In our tests its isomer shifts missed 16 measured ones by 0.5 mm/s on average, and its quadrupole couplings missed 83 measured ones of various elements, three of them Sb's, by 10% in the median."}, "notes": ["The parameters are for atoms at rest. Velocities are for the γ ray of 37.13 keV. The coupling is eQVzz, for the ground level's tabulated quadrupole moment Q of −543 mb (Stone, IAEA, INDC(NDS)-0833, 2021).", "The isomer shift is against InSb, from the density at the nucleus by a straight line that is fitted to the measured shifts of 16 sites. In our tests that line put InSb itself at +0.47 mm/s, and not at zero. How well it ranks similar crystals hasn't been tested.", "Spin–orbit coupling is left out, which can move the gradients at and beside Sn and Sb. In our tests it moved some heavy elements' by next to nothing, and Bi's in Bi₂Se₃ by over half."], "values": {"sites": {"Sb": {"isomer_shift_mm_per_s": 2.15, "quadrupole_coupling_mm_per_s": -9.38, "Vzz_1e21_V_per_m2": 21.4, "asymmetry": 0.4, "Vzz_axis": "along b"}}}, "structure": {"cell": {"a": 4.03, "b": 12.91, "c": 7.344}, "sites": [["Rh", "4a", 0, 0, 0], ["Rh", "4c", 0, 0.156, 0.25], ["Rh", "8f", 0, 0.3407, 0.0355], ["Sn", "4c", 0, 0.5168, 0.25], ["Sb", "4c", 0, 0.7979, 0.25]], "relaxed_in": "r²SCAN", "starting_structure": "a calculated one from the Alexandria database"}, "ground_state": {"method": "r²SCAN", "program": "dft", "energy_above_hull_meV_per_atom": 36, "magnetic_order": "none"}, "notes_on_the_results": {"notes": ["By Löwdin's projections, Sb's valence shell holds 1.50 s and 3.18 p electrons, of which the p orbital along the axis of Vzz holds 0.94 electrons, and the two across it 1.12 each on average. These counts move charge from anions to cations, so they compare only between sites with like neighbours, and to about 0.03 electron. In our tests an imbalance of under 0.2 electron followed the gradient poorly. In a few test crystals an s electron was worth about −19 mm/s of shift, and a p electron +1."]}, "run_times": {"this_property": ["r²SCAN single point with electric field gradients, 2 runs (12 atoms): 13 s (480 k-points) and 23 s (1,120 k-points) on 16 vCPUs (AMD EPYC).", "r²SCAN single point (12 atoms, 480 k-points): 17 s on 16 vCPUs (AMD EPYC).", "Together these used 14 vCPU-minutes."]}}